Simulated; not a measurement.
{"formula": "NbRuTe4", "space_group": "Pmn2_1", "property": "electric field gradients and quadrupole couplings", "method": {"name": "r²SCAN+rVV10", "program": "dft", "known_error": "In our tests on 74 crystals, 83 quadrupole couplings of various elements lay typically 10% from the measured ones, and within 25% four times in five, though small ones can be far off."}, "notes": ["The gradients are for atoms at rest. Vzz is the tensor's principal value of largest size. A coupling is the size of eQVzz/h, for the isotope's tabulated quadrupole moment Q (Stone, IAEA, INDC(NDS)-0833, 2021). A site's number counts its element's sites in the structure's order.", "Spin–orbit coupling is left out, which can move the gradients at and beside Te. In our tests it moved some heavy elements' by next to nothing, and Bi's in Bi₂Se₃ by over half."], "caution": "Some of these results are doubtful; see the notes after them.", "values": {"sites": {"Ru1": {"Vzz_1e21_V_per_m2": 3.68, "asymmetry": 0.04, "isotope": "101Ru", "quadrupole_coupling_size_MHz": 41.0, "highest_NQR_line_MHz": 12.3}, "Ru2": {"Vzz_1e21_V_per_m2": 3.73, "asymmetry": 0.05, "isotope": "101Ru", "quadrupole_coupling_size_MHz": 41.4, "highest_NQR_line_MHz": 12.4}, "Nb1": {"Vzz_1e21_V_per_m2": -6.04, "asymmetry": 0.24, "Vzz_axis": "at 14° to its shortest bond (to Te)", "isotope": "93Nb", "quadrupole_coupling_size_MHz": 46.7, "highest_NQR_line_MHz": 7.75}, "Nb2": {"Vzz_1e21_V_per_m2": -6.76, "asymmetry": 0.25, "Vzz_axis": "towards a neighbouring Te", "isotope": "93Nb", "quadrupole_coupling_size_MHz": 52.3, "highest_NQR_line_MHz": 8.67}, "Te1": {"Vzz_1e21_V_per_m2": -10.9, "asymmetry": 0.12}, "Te2": {"Vzz_1e21_V_per_m2": 18.9, "asymmetry": 0.57}, "Te3": {"Vzz_1e21_V_per_m2": 9.8, "asymmetry": 0.89}, "Te4": {"Vzz_1e21_V_per_m2": 19.4, "asymmetry": 0.66}, "Te5": {"Vzz_1e21_V_per_m2": 10.2, "asymmetry": 0.88}, "Te6": {"Vzz_1e21_V_per_m2": -26.8, "asymmetry": 0.02}, "Te7": {"Vzz_1e21_V_per_m2": -11.8, "asymmetry": 0.04}, "Te8": {"Vzz_1e21_V_per_m2": -26.4, "asymmetry": 0.02}}}, "structure": {"cell": {"a": 3.746, "b": 12.55, "c": 13.218}, "sites": [["Ru", "2a", 0, 0.0365, 0], ["Ru", "2a", 0, 0.2663, 0.4851], ["Nb", "2a", 0, 0.5523, 0.002], ["Nb", "2a", 0, 0.78, 0.4869], ["Te", "2a", 0, 0.0722, 0.3942], ["Te", "2a", 0, 0.1689, 0.8424], ["Te", "2a", 0, 0.344, 0.1039], ["Te", "2a", 0, 0.3962, 0.6463], ["Te", "2a", 0, 0.5719, 0.3893], ["Te", "2a", 0, 0.6908, 0.8474], ["Te", "2a", 0, 0.8424, 0.0892], ["Te", "2a", 0, 0.922, 0.6375]], "relaxed_in": "r²SCAN+rVV10", "starting_structure": "a guess, made by putting other elements into another crystal's structure, and relaxing or resizing it with learned potentials"}, "ground_state": {"method": "r²SCAN+rVV10", "program": "dft", "energy_above_hull_meV_per_atom": 39, "magnetic_order": "none"}, "notes_on_the_results": {"notes": ["By Löwdin's projections, Nb1's d orbitals hold 4.30 electrons, and dxy + dx²−y² − (dxz + dyz)/2 − dz² is −0.31, with z along the axis of Vzz; Nb2's d orbitals hold 4.30 electrons, and dxy + dx²−y² − (dxz + dyz)/2 − dz² is −0.34, with z along the axis of Vzz. These counts move charge from anions to cations, so they compare only between sites with like neighbours, and to about 0.03 electron. A positive imbalance makes Vzz more positive, but uneven p orbitals, which aren't counted, often outweigh it.", "At Ru1, Ru2, Te1, Te2, Te3, Te4, Te5, Te6, Te7 and Te8, a coarser mesh of k-points may change the gradient by up to a quarter, or by 0.04 × 10²¹ V/m² where it is small.", "Where the asymmetry is near 1, Vzz's sign and axis say little."]}, "run_times": {"this_property": ["r²SCAN+rVV10 single point with electric field gradients, 2 runs (24 atoms): 70 s (144 k-points) and 2.6 min (312 k-points) on 16 vCPUs (Intel Xeon).", "r²SCAN+rVV10 single point (24 atoms, 144 k-points): 2.0 min on 16 vCPUs (Intel Xeon).", "Together these used 92 vCPU-minutes."]}}